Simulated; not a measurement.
{"material": "amorphous Y₂Si₂O₇", "nominal_atomic_percent": {"O": 63.64, "Si": 18.18, "Y": 18.18}, "how_its_cells_were_made": "The learned potential PET-MAD-S 1.6 cooled 6 melts of about 99 atoms (starting temperature 3600 to 4300 K) at 80 to 95 K/ps, with its pressure corrected to DFT's, to 45% of their starting temperature, and then to 300 K in a few ps. VASP, in r²SCAN+rVV10 without spin, then relaxed each glass's atoms and volume at 0 K. Springs kept the hot anions from pairing. So fast a quench leaves more disorder than a real glass has, and the composition may really crystallise or unmix.", "cell": "Number 6 of 6. One cell's values scatter about the glass's.", "atoms_in_the_cell": {"O": 63, "Si": 18, "Y": 18}, "structure": {"method": "A learned potential's quench, last relaxed in r²SCAN+rVV10 by our DFT code.", "cubic_cell_side_angstrom": 10.976, "positions_angstrom": {"O": [[9.26, 10.31, 1.59], [1.39, 1.95, 7.16], [8.82, 7.59, 9.09], [6.58, 10.3, 3.37], [9.72, 8.68, 4.0], [8.56, 4.81, 5.83], [3.79, 10.64, 8.07], [9.34, 2.29, 9.94], [4.81, 1.86, 9.09], [10.14, 5.71, 7.75], [7.89, 5.2, 3.12], [2.35, 9.07, 9.53], [6.18, 3.7, 10.75], [10.25, 0.73, 8.18], [1.23, 10.28, 7.33], [5.33, 8.84, 1.71], [0.4, 7.86, 8.35], [5.46, 6.12, 9.42], [3.26, 2.82, 3.04], [5.94, 4.12, 6.51], [2.45, 4.58, 0.85], [6.11, 3.27, 2.37], [0.09, 8.88, 10.86], [8.26, 10.27, 9.79], [5.48, 5.0, 4.22], [1.54, 4.31, 5.85], [6.07, 6.1, 1.33], [3.45, 6.98, 0.79], [10.06, 5.94, 3.41], [5.34, 10.14, 10.21], [4.19, 6.2, 6.37], [9.11, 3.07, 3.45], [1.51, 9.36, 3.6], [9.48, 8.06, 6.6], [1.49, 1.13, 10.76], [0.2, 4.06, 2.43], [3.14, 6.09, 3.38], [5.4, 1.59, 4.35], [0.92, 0.87, 2.85], [2.99, 8.32, 7.12], [7.62, 1.61, 7.96], [1.47, 6.57, 10.18], [3.13, 0.37, 4.14], [10.77, 0.37, 5.52], [2.87, 10.32, 1.66], [5.25, 1.27, 0.87], [7.06, 8.19, 10.69], [4.78, 8.51, 4.25], [7.69, 1.78, 0.87], [3.02, 4.04, 7.88], [6.0, 10.5, 5.98], [3.46, 2.5, 5.71], [7.86, 4.66, 8.53], [1.12, 6.9, 1.79], [7.84, 1.14, 4.68], [9.0, 4.19, 0.98], [7.14, 7.69, 3.25], [6.61, 8.89, 8.16], [8.59, 6.82, 1.22], [1.01, 6.97, 5.49], [10.22, 1.83, 1.23], [9.74, 3.14, 7.47], [6.58, 6.76, 5.87]], "Si": [[5.93, 8.81, 3.19], [6.2, 2.57, 0.94], [0.4, 0.71, 6.97], [6.45, 0.35, 4.69], [3.77, 1.87, 4.26], [2.61, 9.63, 7.95], [1.04, 8.11, 9.85], [2.06, 6.14, 0.7], [5.51, 5.49, 5.75], [7.71, 8.81, 9.35], [9.05, 2.64, 0.52], [2.36, 3.18, 6.68], [7.37, 6.43, 2.19], [8.96, 4.57, 7.36], [9.9, 7.3, 7.92], [9.11, 1.94, 8.34], [9.56, 4.48, 2.69], [2.1, 10.77, 3.0]], "Y": [[3.14, 8.11, 2.68], [10.17, 8.17, 1.97], [4.92, 7.93, 10.49], [4.43, 4.77, 2.3], [3.64, 0.55, 10.44], [1.2, 5.41, 3.95], [5.26, 3.91, 8.6], [5.19, 8.34, 6.46], [1.44, 2.6, 1.47], [7.13, 3.4, 4.44], [9.71, 0.86, 3.39], [10.49, 0.1, 10.74], [2.15, 6.12, 7.11], [7.39, 5.74, 10.37], [8.63, 6.86, 4.91], [6.89, 10.46, 0.78], [0.27, 8.99, 5.42], [5.99, 0.24, 8.23]]}}, "density": {"method": "The volume that VASP's r²SCAN+rVV10 gave after the learned potential's quench.", "known_error": "It was 4% from the measured density (root mean square) in 45 oxide glasses and dense films.", "g_per_cm3": 3.91}, "thermal_conductivity": {"method": "Calculated by the harmonic theory of Allen and Feldman, in r²SCAN+rVV10 without spin, by our plane-wave PAW DFT code. That relaxed the cell's atoms again at its volume, to 0.003 eV/Å, and found its force constants by perturbation theory, at 500 eV and Γ. They were interpolated to 4×4×4 wavevectors, with the long-ranged forces of the Born charges. A mode's diffusivity sums its couplings to the others by the heat flux, and we gave that sum's delta function a Gaussian's standard deviation of 1.2 meV, which is four spacings of the lower half of the modes. The modes have Bose–Einstein statistics, and the structure is frozen at every temperature. Anharmonicity, the long free paths of sound waves, any electrons' heat and a film's interfaces are left out.", "known_error": "It usually reads low, and it failed its check on films. For about 55 bulk oxide glasses at room temperature, it gave a median 0.8 of the measured value, and 0.65 to 1.1 for eight in ten. About a quarter of those were measured as diffusivities, which we multiplied by our own heat capacities. For 19 oxide and nitride films the median was 0.8 too, but that range was 0.5 to 1.6, and it predicted the changes between one laboratory's films no better than assuming none. In–Zn and In–Ga–Zn oxides read 0.45 to 0.75, and no oxide of Hf or Zr could be checked. Other temperatures are nearly unchecked, and the cold values can be much lower still, as Si₃N₄'s was at 100 K.", "at_300_k_w_per_m_k": 0.764, "along_x_y_and_z_at_300_k_w_per_m_k": [0.756, 0.845, 0.692], "by_temperature_w_per_m_k": {"100 K": 0.398, "150 K": 0.544, "200 K": 0.644, "250 K": 0.713, "300 K": 0.764, "400 K": 0.831, "500 K": 0.871, "600 K": 0.897}}, "dielectric_response": {"method": "Perturbation theory in r²SCAN+rVV10 by our DFT code, on a shifted 2×2×2 mesh, with the ions' part from the harmonic modes at Γ. One soft mode can dominate that part in a cell.", "known_error": "These weren't themselves checked against measurements. In 356 oxide cells both constants were a median 2% above those of a method in VASP, whose static constant erred by about 25% against measured oxides. That one was 1.6 to 1.8 times too high for five of nine films with much La or Zr, and only 0.4 to 0.6 of the four highest measured constants, those of Nb₂O₅, SrTa₂O₆, LaLuO₃ and a bismuth borate.", "electronic_dielectric_constant": 3.09, "static_dielectric_constant": 10.2, "mean_born_charges_e": {"O": -1.97, "Si": 3.25, "Y": 3.65}}, "run_times": ["r²SCAN+rVV10 relaxation, perturbation theory with a field and Allen–Feldman sums in our DFT code (99 atoms): 496 s on 16 vCPUs (AMD EPYC)."]}